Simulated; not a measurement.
{"series": "The ions of MH2Et2, in the gas", "what_changes": "the central atom, M", "about": "These values are gathered from the members' own records, and the series may have further members that aren't given here. A pair of members is compared in the methods that have both. The methods disagree on it if two put it in opposite orders, each by more than any stated margin, and it's otherwise too close to tell if one is within that margin. Signs are counted likewise. A percentage is null where the mean size is within the margin. Agreement between methods doesn't show that they're right.", "quantities": [{"quantity": "the vertical ionisation energy, in eV", "methods_and_checks": ["Single points in PySCF, in a triple-zeta basis with diffuse functions (quadruple zeta for CCSD(T)), on ωB97X-D3(BJ) structures, with a shared spin–orbit shift and, unless the value is vertical, zero-point energy. A member may never have been made. The check that follows covers only the members that are marked as within it. On 58 measured vertical ionisation energies of main-group molecules (all closed-shell, and mostly halides, hydrides and organics), ωB97M-V is off by a mean of 0.14 eV (1.3%), which passes the limit of 3% that was set beforehand, as do its trends."], "members": [{"member": "SiH2Et2", "ωB97M-V": 10.23, "PBE0-D3(BJ)": 9.93, "r²SCAN-D4": 9.73, "B2GP-PLYP-D3(BJ)": 10.19, "CCSD(T)": 10.37}, {"member": "GeH2Et2", "ωB97M-V": 9.9, "PBE0-D3(BJ)": 9.66, "r²SCAN-D4": 9.49, "B2GP-PLYP-D3(BJ)": 9.88, "CCSD(T)": 10.04}, {"member": "SnH2Et2", "ωB97M-V": 9.42, "PBE0-D3(BJ)": 9.17, "r²SCAN-D4": 9.0, "B2GP-PLYP-D3(BJ)": 9.35, "CCSD(T)": 9.5}], "agreement": {"margin": 0.05, "all methods": {"on_each_member's_sign": {"agree": 3, "disagree": 0}, "on_each_pair's_order": {"agree": 3, "disagree": 0}}, "PBE0-D3(BJ) against ωB97M-V": {"on_each_member's_sign": {"agree": 3, "disagree": 0}, "on_each_pair's_order": {"agree": 3, "disagree": 0}, "mean_difference": -0.263, "mean_absolute_difference_as_percent_of_the_mean_size": 2.7, "mean_absolute_difference_in_changes_between_members_as_percent_of_their_mean_size": 7.4}, "r²SCAN-D4 against ωB97M-V": {"on_each_member's_sign": {"agree": 3, "disagree": 0}, "on_each_pair's_order": {"agree": 3, "disagree": 0}, "mean_difference": -0.443, "mean_absolute_difference_as_percent_of_the_mean_size": 4.5, "mean_absolute_difference_in_changes_between_members_as_percent_of_their_mean_size": 11.1}, "B2GP-PLYP-D3(BJ) against ωB97M-V": {"on_each_member's_sign": {"agree": 3, "disagree": 0}, "on_each_pair's_order": {"agree": 3, "disagree": 0}, "mean_difference": -0.0433, "mean_absolute_difference_as_percent_of_the_mean_size": 0.4, "mean_absolute_difference_in_changes_between_members_as_percent_of_their_mean_size": 6.2}, "CCSD(T) against ωB97M-V": {"on_each_member's_sign": {"agree": 3, "disagree": 0}, "on_each_pair's_order": {"agree": 3, "disagree": 0}, "mean_difference": 0.12, "mean_absolute_difference_as_percent_of_the_mean_size": 1.2, "mean_absolute_difference_in_changes_between_members_as_percent_of_their_mean_size": 7.4}}}, {"quantity": "the adiabatic ionisation energy, in eV", "methods_and_checks": ["Single points in PySCF, in a triple-zeta basis with diffuse functions (quadruple zeta for CCSD(T)), on ωB97X-D3(BJ) structures, with a shared spin–orbit shift and, unless the value is vertical, zero-point energy. A member may never have been made. Each ion has the lowest form that any start reached. Other isomers weren't searched for, and may lie lower. The check that follows covers only the members that are marked as within it. On 34 measured adiabatic ionisation energies of main-group molecules (mostly small hydrides, halides and alkyls, and none of Ga, In, Sn or Zn), ωB97M-V is off by a mean of 0.16 eV (1.6%), which passes the limit of 3% that was set beforehand, as do its trends."], "members": [{"member": "SiH2Et2", "ωB97M-V": 9.28, "PBE0-D3(BJ)": 9.12, "r²SCAN-D4": 9.02, "B2GP-PLYP-D3(BJ)": 9.25, "CCSD(T)": 9.39}, {"member": "GeH2Et2", "ωB97M-V": 8.95, "PBE0-D3(BJ)": 8.82, "r²SCAN-D4": 8.72, "B2GP-PLYP-D3(BJ)": 8.95, "CCSD(T)": 9.11}, {"member": "SnH2Et2", "ωB97M-V": 8.51, "PBE0-D3(BJ)": 8.37, "r²SCAN-D4": 8.27, "B2GP-PLYP-D3(BJ)": 8.49, "CCSD(T)": 8.63}], "agreement": {"margin": 0.05, "all methods": {"on_each_member's_sign": {"agree": 3, "disagree": 0}, "on_each_pair's_order": {"agree": 3, "disagree": 0}}, "PBE0-D3(BJ) against ωB97M-V": {"on_each_member's_sign": {"agree": 3, "disagree": 0}, "on_each_pair's_order": {"agree": 3, "disagree": 0}, "mean_difference": -0.143, "mean_absolute_difference_as_percent_of_the_mean_size": 1.6, "mean_absolute_difference_in_changes_between_members_as_percent_of_their_mean_size": 3.9}, "r²SCAN-D4 against ωB97M-V": {"on_each_member's_sign": {"agree": 3, "disagree": 0}, "on_each_pair's_order": {"agree": 3, "disagree": 0}, "mean_difference": -0.243, "mean_absolute_difference_as_percent_of_the_mean_size": 2.7, "mean_absolute_difference_in_changes_between_members_as_percent_of_their_mean_size": 3.9}, "B2GP-PLYP-D3(BJ) against ωB97M-V": {"on_each_member's_sign": {"agree": 3, "disagree": 0}, "on_each_pair's_order": {"agree": 3, "disagree": 0}, "mean_difference": -0.0167, "mean_absolute_difference_as_percent_of_the_mean_size": 0.2, "mean_absolute_difference_in_changes_between_members_as_percent_of_their_mean_size": 3.9}, "CCSD(T) against ωB97M-V": {"on_each_member's_sign": {"agree": 3, "disagree": 0}, "on_each_pair's_order": {"agree": 3, "disagree": 0}, "mean_difference": 0.13, "mean_absolute_difference_as_percent_of_the_mean_size": 1.5, "mean_absolute_difference_in_changes_between_members_as_percent_of_their_mean_size": 6.5}}}, {"quantity": "the peak of the total cross section for ionisation by electrons, in Å²", "methods_and_checks": ["The binary-encounter-Bethe (BEB) model, on PySCF's Hartree–Fock orbitals with its threshold moved to DFT's ionisation energy, or on G₀W₀'s levels from ωB97X-D3(BJ). Both have core potentials beyond Ne. On 13 measured peak cross sections of main-group molecules (etchants, CO2 and halides of Si, Ga, Ge and Sn), BEB on Hartree–Fock's levels is off by a mean of 1.54 Å² (20.6%), and it misses the limits that were set beforehand (20% in values, 50% in their differences, and 85% of those with the right sign). On those 13, BEB on G₀W₀'s levels is off by 22.7%, and misses the limits too. On 7 more (alcohols, oxides of nitrogen and C2H2), which are too few to judge, the two are off by 12.5% and 20.6%, or 16.1% and 19.5% with a rough value for SiMe4."], "members": [{"member": "SiH2Et2", "BEB on Hartree–Fock's levels": 14.9, "BEB on G₀W₀'s levels": 16.4}, {"member": "GeH2Et2", "BEB on Hartree–Fock's levels": 15.2, "BEB on G₀W₀'s levels": 16.7}, {"member": "SnH2Et2", "BEB on Hartree–Fock's levels": 15.9, "BEB on G₀W₀'s levels": 17.4}], "agreement": {"BEB on G₀W₀'s levels against BEB on Hartree–Fock's levels": {"on_each_member's_sign": {"agree": 3, "disagree": 0}, "on_each_pair's_order": {"agree": 3, "disagree": 0}, "mean_difference": 1.5, "mean_absolute_difference_as_percent_of_the_mean_size": 9.8, "mean_absolute_difference_in_changes_between_members_as_percent_of_their_mean_size": 0.0}}}, {"quantity": "the mean static electronic polarisability, in Å³", "methods_and_checks": ["ωB97M-V without its VV10 term, in PySCF, with all electrons in x2c-TZVPPall and diffuse functions. The polarisability is the electronic part alone, from the dipole in small static fields. The check that follows covers only the members that are marked as within it. On 16 measured polarisabilities (of hydrides, halides, three metallocenes and OsO4), ωB97M-V is off by a mean of 0.31 Å³ (3.6%), which passes the limit of 6% that was set beforehand, as do its trends."], "members": [{"member": "SiH2Et2", "ωB97M-V": 11.7}, {"member": "GeH2Et2", "ωB97M-V": 12.4}, {"member": "SnH2Et2", "ωB97M-V": 13.8}]}]}